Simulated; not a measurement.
{"formula": "C14H13N3O2", "space_group": "P-1", "property": "band gap", "method": {"name": "HSE06, without phonons or spin–orbit coupling, but for the values that name the coupling", "program": "dft", "known_error": "In our tests on crystals of molecules or rare-gas atoms, HSE06's gap was 2 to 4.6 eV narrower than our G₀W₀'s and 3.8 narrower than one measured band gap, though 0.3 above one edge of absorption."}, "notes": ["HSE06's band edges were sought on its k-mesh, at points where the ground state's bands lie at or near their edges, and where its own levels pointed to a narrower gap. So a place that symmetry doesn't fix is usually taken from those bands, and is only rough.", "Coordinates of k are in the reciprocal axes of the conventional cell."], "values": {"band_gap_eV": 4.47, "gap_type": "direct", "valence_top_at": "near k = (0.27, −0.07, 0.44)", "conduction_bottom_at": "near k = (0.27, −0.07, 0.44)", "least_direct_gap_eV": 4.47, "band_gap_with_spin_orbit_eV": 4.47}, "structure": {"cell": {"a": 7.486, "b": 8.282, "c": 10.957, "alpha": 80.03, "beta": 71.29, "gamma": 70.56}, "sites": [["C", "2i", 0.0216, 0.2002, 0.2129], ["C", "2i", 0.0803, 0.3078, 0.4134], ["C", "2i", 0.0927, 0.7329, 0.5667], ["C", "2i", 0.1228, 0.7887, 0.6688], ["C", "2i", 0.1327, 0.7646, 0.2275], ["C", "2i", 0.2172, 0.2902, 0.2917], ["C", "2i", 0.2491, 0.7123, 0.0931], ["C", "2i", 0.332, 0.1665, 0.8749], ["C", "2i", 0.3356, 0.3172, 0.7965], ["C", "2i", 0.3736, 0.8497, 0.8905], ["C", "2i", 0.3785, 0.0163, 0.8152], ["C", "2i", 0.3836, 0.3123, 0.6635], ["C", "2i", 0.4066, 0.331, 0.2719], ["C", "2i", 0.4305, 0.1554, 0.6133], ["H", "2i", 0.0029, 0.1573, 0.1307], ["H", "2i", -0.0159, 0.848, 0.2301], ["H", "2i", 0.1129, 0.3513, 0.4892], ["H", "2i", 0.1206, 0.6503, 0.292], ["H", "2i", 0.2033, 0.7194, 0.4736], ["H", "2i", 0.1774, 0.647, 0.0532], ["H", "2i", 0.2067, 0.8321, 0.263], ["H", "2i", 0.2551, 0.8222, 0.6579], ["H", "2i", 0.2987, 0.1652, 0.9789], ["H", "2i", 0.3037, 0.4372, 0.8378], ["H", "2i", 0.3985, 0.6286, 0.0878], ["H", "2i", 0.3879, 0.4267, 0.5995], ["H", "2i", 0.4696, 0.1469, 0.5097], ["O", "2i", 0.2628, 0.8685, 0.012], ["O", "2i", 0.4219, 0.4081, 0.3521], ["N", "2i", 0.1891, 0.2377, 0.1925], ["N", "2i", 0.4287, 0.0098, 0.6871], ["N", "2i", 0.4529, 0.7023, 0.8448]], "relaxed_in": "r²SCAN+rVV10", "starting_structure": "a measured one from the Crystallography Open Database"}, "ground_state": {"method": "r²SCAN+rVV10", "program": "dft", "energy_above_hull_meV_per_atom": 232, "band_gap_eV": 3.29, "magnetic_order": "none"}, "notes_on_the_results": {"notes": ["The valence bands are as high at the zone-boundary point k = (0.5, 0, 0), to within 0.01 eV.", "Spin–orbit coupling doesn't change the gap in r²SCAN on this structure, and so is taken not to change HSE06's.", "The remaining notes are on the crystal's structure and ground state.", "Its volume ends 7% smaller than in the measured structure from which it began. The calculation leaves out thermal and zero-point expansion."]}, "run_times": {"this_property": ["HSE06 single point with band energies (64 atoms, 12 k-points, bands at 8 k-points): 27 s on 32 vCPUs (Intel Xeon).", "r²SCAN single point, 2 runs (64 atoms): 5 s (18 k-points) and 19 s (75 k-points) on 16 vCPUs (AMD EPYC).", "r²SCAN single point with band energies, 4 runs (64 atoms, 18 k-points): from 20 s (bands at 15 k-points) to 30 s (bands at 54 k-points) on 16 vCPUs (Intel Xeon), summing to 93 s.", "r²SCAN+SOC single point with band energies (64 atoms, 18 k-points, with a search for the band edges over many further k-points): 18 s on 16 vCPUs (AMD EPYC).", "Together these used 50 vCPU-minutes.", "Of these, the runs added for a study of the band edges with spin–orbit coupling (methods run: r²SCAN, r²SCAN+SOC) used 36 vCPU-minutes.", "A calculation may also rest on runs that weren't added for it."]}}